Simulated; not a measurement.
{"formula": "PdAuO2", "space_group": "P6_3/mmc", "property": "magnetic moments under pressure", "method": {"name": "r²SCAN, from cells of slightly less and more volume with the shape and atoms relaxed, at 0 K", "program": "dft", "known_error": "In our tests of r²SCAN on three strongly magnetic metals, the net moment's fall with pressure was within 12% of the measured one in two of them, but three times too small in YFe₂, and in 29 crystals whose d ln m/d ln V was 1 or more, another meta-GGA found no magnetic order in half, and typically differed by a factor of two in the rest."}, "notes": ["The values leave out spin–orbit coupling.", "The remaining notes are on the crystal's structure and ground state.", "Without a U, r²SCAN can turn an insulating oxide or halide with moments into a metal.", "r²SCAN can give a metal moments that are too large, or that the real one lacks, and can choose the wrong order."], "caution": "The crystal's structure or ground state is in some doubt; see the notes after the results.", "structure": {"cell": {"a": 3.221, "c": 12.05}, "sites": [["Pd", "2a", 0, 0, 0], ["Au", "2c", "1/3", "2/3", 0.25], ["O", "4f", "1/3", "2/3", 0.0821]], "relaxed_in": "r²SCAN", "starting_structure": "a calculated one from the Alexandria database"}, "values": {"log_moment_slope_with_log_volume": 0.34, "hydrostatic_bulk_modulus_GPa": 147}, "ground_state": {"method": "r²SCAN", "program": "dft", "energy_above_hull_meV_per_atom": 69, "magnetic_order": "antiferromagnetic"}, "notes_on_the_results": {"notes": ["With 2% less and more volume (steps of 0.02 in ln V), and the shape and atoms relaxed, in the same magnetic order, the pressure changes by +3.07 and −2.82 GPa, which is a bulk modulus of 147 GPa. Each 1% of volume changes a by 0.49% and c by 0.02%.", "The integral of the spin density's size, which is 0.22 μB per atom, changes by −0.68% when squeezed and by +0.67% when stretched, so d ln m/d ln V is 0.34.", "The remaining notes are on the crystal's structure and ground state.", "Another structure of this formula, one from the Materials Project in space group C2/m, lies 28 meV per atom below the crystal."]}, "run_times": {"this_property": ["r²SCAN relaxation in a fixed cell, 5 runs (8 atoms, 900 k-points, spin-polarised): from 18 s to 50 s (both of those: 3 steps) on 16 vCPUs, summing to 2.5 min."]}}